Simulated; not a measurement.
{"material": "amorphous La₀.₈Si₀.₂O₀.₉₇N₀.₄₂ on monolayer MoS₂", "family": "amorphous insulators on monolayer channels", "design": {"channel": "MoS2", "host": "La", "guest": "Si", "share": 0.2, "nitrogen": 0.3}, "what": "one periodic stack of amorphous La₀.₈Si₀.₂O₀.₉₇N₀.₄₂ and monolayer MoS₂, with two interfaces", "formula": "La36Mo12H8N20O46S24Si9", "method": "A stack is periodic, with one perfect trigonal prismatic sheet of 12 formula units between the two faces of a film of the insulator. The film was melted and quenched alone by the learned potential PET-MAD, with every mass set to 25 u, and four hydrogens on each face, which extra anions balance (two H₂O in an oxide). Restraints kept it within 21 Å, the anions apart, and each hydrogen on an anion near its face. That potential, with D3's dispersion, laid the sheet on the film and set the stack's height. Then r²SCAN+rVV10 relaxed its atoms for up to about eight steps at Γ, and r²SCAN at one other k-point lined up the sheet and the film's middle by the potentials at their atoms. The insulator's edges are medians over 6 cells of the glass alone, which PET-MAD quenched and r²SCAN relaxed. They are from PBE0 with 1/ε∞ of exact exchange, in one snapshot of PET-MAD's zero-point and 300 K vibrations. The sheet is cut from the 2H crystal, as r²SCAN+rVV10 relaxes that. Its edges are the free sheet's in HSE06, each moved as spin–orbit coupling moves r²SCAN's. The code is our DFT code, but for the crystal, the spin–orbit shifts and the glass's ε∞, which are VASP's.", "check_against_measurements": {"summary": "This method failed its check, against 20 barriers for holes by photoemission on MoS₂ and WS₂ of one or more layers. A change of insulator was 1.31 eV off (root mean square), where 0.5 was allowed and predicting no change gives 1.28. The values were 1.0 eV off, and the worst, one each of TiO₂ and ZnO, 2.5 eV. Three changes of channel on silica were 0.95 eV off, against 0.57. Six conduction edges by internal photoemission were from 0.4 eV too low to 1.4 eV too high. These figures are from before hydrogen was tethered to the anions in the melt. The channel's gap, which the barrier for electrons subtracts, is unchecked, as are the density, the permittivity and the bonds.", "properties": {}}, "caveats": ["The barriers rest on the dipoles of the film's faces, which the potential and the assumed amount of hydrogen set, and the standard errors leave that out. The potential feels no long-range field, and nothing keeps a film unpolarised. So a stack's barriers are for the film's middle, between faces whose own can differ by 2 eV. An insulator that is grown on a sheet may meet it quite differently, and its screening of the sheet's gap isn't included.", "A stack has a gap if r²SCAN gives it over 0.3 eV at its one k-point. The others are averaged in, and the mean is unsound if they are the majority.", "By our own rule, a cell is partly crystallised if its cations' strongest Bragg peak is over half a perfect crystal's. Glassy ones have 0.15 to 0.4 of it, and some lie between.", "The hybrid's gaps of these glasses can miss those of real films by about 2 eV either way. Silica's is 9.9 eV against a measured 8.9 (Afanas'ev and Stesmans, 2000).", "The quick quench leaves defects in some films, such as molecules of water, or silicon with under four anions."], "this_stack": {"electron_barrier_ev": null, "hole_barrier_ev": null, "r2scan_gap_at_one_k_point_ev": 0.079}, "mean_of_all_stacks": {"electron_barrier_ev": null, "hole_barrier_ev": null, "percent_with_a_gap": 6.667}, "partly_crystallised": false, "strongest_bragg_peak_of_the_cations": 0.3, "closest_pair_across_without_hydrogen": {"atoms": "S–N", "angstrom": 2.98}, "hydrogens_on_no_anion": 0, "oxygens_with_two_or_more_hydrogens": 0, "silicons_with_under_four_anions": 0, "quench_ps": 15.0, "structure_from_learned_potential": {"lattice_angstrom": [[11.0, 0.0, 0.0], [-5.5, 9.526, 0.0], [0.0, 0.0, 25.683]], "sites_fractional": [["Mo", 0.1804, 0.68, 0.0482], ["S", 0.8434, 0.3464, 0.9869], ["S", 0.8443, 0.3433, 0.1086], ["Mo", 0.3449, 0.0128, 0.0482], ["S", 0.0118, 0.6782, 0.9886], ["S", 0.013, 0.68, 0.1077], ["Mo", 0.1781, 0.178, 0.0472], ["S", 0.8431, 0.8435, 0.9879], ["S", 0.846, 0.8471, 0.11], ["Mo", 0.3448, 0.5116, 0.0477], ["S", 0.0105, 0.1775, 0.9871], ["S", 0.0125, 0.1803, 0.1072], ["Mo", 0.5111, 0.8443, 0.0483], ["S", 0.1777, 0.5121, 0.9871], ["S", 0.1779, 0.5122, 0.1074], ["Mo", 0.5117, 0.345, 0.0483], ["S", 0.1773, 0.0106, 0.9866], ["S", 0.1784, 0.0137, 0.1084], ["Mo", 0.6781, 0.6804, 0.0499], ["S", 0.3442, 0.3454, 0.9872], ["S", 0.3431, 0.3436, 0.1077], ["Mo", 0.8438, 0.0107, 0.0481], ["S", 0.5122, 0.6785, 0.9878], ["S", 0.5092, 0.6777, 0.1095], ["Mo", 0.6775, 0.1773, 0.0478], ["S", 0.3466, 0.8478, 0.9886], ["S", 0.3456, 0.8468, 0.1092], ["Mo", 0.8447, 0.5112, 0.0493], ["S", 0.5116, 0.1773, 0.9875], ["S", 0.5115, 0.1785, 0.1089], ["Mo", 0.011, 0.847, 0.0482], ["S", 0.6823, 0.5177, 0.9904], ["S", 0.6774, 0.5115, 0.1102], ["Mo", 0.0102, 0.3451, 0.0471], ["S", 0.6777, 0.0105, 0.9872], ["S", 0.6764, 0.0104, 0.1081], ["O", 0.9807, 0.4967, 0.2193], ["La", 0.1689, 0.2092, 0.8671], ["La", 0.6899, 0.7222, 0.6732], ["Si", 0.7257, 0.9842, 0.4928], ["Si", 0.8145, 0.6305, 0.327], ["O", 0.8188, 0.4183, 0.8054], ["O", 0.2662, 0.9888, 0.6414], ["Si", 0.1262, 0.2837, 0.6511], ["N", 0.9041, 0.8345, 0.6276], ["N", 0.3649, 0.9317, 0.5484], ["N", 0.9817, 0.6477, 0.3294], ["La", 0.1543, 0.3948, 0.4969], ["O", 0.4529, 0.6624, 0.6328], ["La", 0.956, 0.0372, 0.5734], ["O", 0.4119, 0.523, 0.5216], ["N", 0.9707, 0.2524, 0.8574], ["O", 0.5721, 0.4782, 0.6801], ["La", 0.8623, 0.9736, 0.2775], ["La", 0.8838, 0.8607, 0.4318], ["O", 0.9784, 0.0159, 0.3589], ["O", 0.0772, 0.1399, 0.2363], ["O", 0.1378, 0.5206, 0.7812], ["N", 0.0576, 0.4169, 0.4199], ["La", 0.1906, 0.8829, 0.8474], ["O", 0.3542, 0.4384, 0.8431], ["La", 0.2966, 0.168, 0.232], ["N", 0.2605, 0.7057, 0.6943], ["O", 0.2429, 0.2684, 0.4502], ["La", 0.1417, 0.2633, 0.3652], ["O", 0.2751, 0.2892, 0.6604], ["O", 0.1969, 0.6133, 0.5332], ["O", 0.1721, 0.9087, 0.7533], ["Si", 0.4168, 0.7142, 0.6872], ["O", 0.864, 0.7257, 0.7304], ["O", 0.5736, 0.4516, 0.7983], ["O", 0.47, 0.2205, 0.7422], ["O", 0.4328, 0.199, 0.5706], ["O", 0.7706, 0.95, 0.7554], ["La", 0.3964, 0.005, 0.7144], ["O", 0.3263, 0.6689, 0.2706], ["Si", 0.857, 0.7139, 0.5778], ["O", 0.9813, 0.6858, 0.864], ["O", 0.871, 0.3519, 0.5253], ["La", 0.4165, 0.6897, 0.8236], ["O", 0.9832, 0.5257, 0.7002], ["O", 0.6998, 0.4634, 0.3081], ["N", 0.3662, 0.4379, 0.2365], ["O", 0.5491, 0.8822, 0.6935], ["La", 0.0157, 0.4999, 0.871], ["N", 0.7343, 0.655, 0.3811], ["O", 0.9684, 0.6538, 0.5873], ["O", 0.3864, 0.5254, 0.3697], ["La", 0.5175, 0.2434, 0.3437], ["La", 0.4546, 0.756, 0.5449], ["N", 0.6899, 0.1514, 0.7392], ["O", 0.5249, 0.1754, 0.2575], ["O", 0.4477, 0.6312, 0.7339], ["La", 0.9822, 0.444, 0.5984], ["O", 0.9948, 0.9484, 0.8372], ["O", 0.6204, 0.8735, 0.3056], ["La", 0.1296, 0.7742, 0.5099], ["O", 0.5122, 0.9205, 0.7903], ["La", 0.8148, 0.3352, 0.436], ["La", 0.0563, 0.766, 0.6728], ["N", 0.0494, 0.3652, 0.3059], ["La", 0.9328, 0.2604, 0.7677], ["La", 0.0095, 0.9964, 0.7399], ["O", 0.8991, 0.7798, 0.5198], ["La", 0.1601, 0.9224, 0.3426], ["O", 0.9003, 0.0506, 0.4845], ["O", 0.1404, 0.9125, 0.4382], ["O", 0.6037, 0.6545, 0.8575], ["O", 0.715, 0.2064, 0.358], ["O", 0.3271, 0.1192, 0.8492], ["N", 0.0981, 0.3004, 0.5886], ["O", 0.2846, 0.1775, 0.326], ["La", 0.7124, 0.3774, 0.707], ["Si", 0.1364, 0.5495, 0.7193], ["La", 0.0027, 0.7119, 0.2298], ["O", 0.9958, 0.1404, 0.6754], ["La", 0.4537, 0.4205, 0.5947], ["La", 0.6448, 0.1558, 0.558], ["Si", 0.5185, 0.4833, 0.8548], ["N", 0.5634, 0.3883, 0.8915], ["N", 0.214, 0.917, 0.2518], ["La", 0.5386, 0.6227, 0.2978], ["N", 0.6766, 0.1003, 0.4684], ["La", 0.8063, 0.6456, 0.8146], ["N", 0.7005, 0.9712, 0.5604], ["La", 0.3325, 0.1352, 0.4685], ["La", 0.5312, 0.5446, 0.4371], ["N", 0.2496, 0.7034, 0.873], ["La", 0.3738, 0.3737, 0.7416], ["La", 0.156, 0.577, 0.3494], ["O", 0.1731, 0.0166, 0.5481], ["O", 0.6921, 0.6021, 0.5863], ["O", 0.7526, 0.3146, 0.6299], ["O", 0.5429, 0.3198, 0.4358], ["La", 0.5695, 0.2311, 0.8291], ["La", 0.1125, 0.3676, 0.2216], ["O", 0.1357, 0.2106, 0.7779], ["O", 0.1354, 0.4116, 0.691], ["N", 0.8154, 0.7375, 0.2752], ["La", 0.8195, 0.3396, 0.2767], ["N", 0.8067, 0.1418, 0.2198], ["Si", 0.6426, 0.9824, 0.7469], ["Si", 0.3095, 0.0313, 0.5801], ["N", 0.6328, 0.8212, 0.4616], ["N", 0.3956, 0.9707, 0.352], ["La", 0.5893, 0.9646, 0.3869], ["La", 0.4385, 0.9338, 0.2611], ["H", 0.4233, 0.4702, 0.2025], ["H", 0.855, 0.1233, 0.1895], ["H", 0.7215, 0.1358, 0.2014], ["H", 0.3329, 0.6015, 0.2473], ["H", 0.9162, 0.9362, 0.8578], ["H", 0.9003, 0.2008, 0.8868], ["H", 0.2847, 0.7231, 0.9107], ["H", 0.5337, 0.3624, 0.9287]]}, "structure_after_r2scan": {"lattice_angstrom": [[11.0, 0.0, 0.0], [-5.5, 9.526, 0.0], [0.0, 0.0, 25.683]], "sites_fractional": [["Mo", 0.2125, 0.6835, 0.0504], ["S", 0.8766, 0.3512, 0.9885], ["S", 0.8756, 0.3472, 0.1104], ["Mo", 0.3766, 0.0168, 0.0503], ["S", 0.0449, 0.683, 0.9899], ["S", 0.0455, 0.6842, 0.1105], ["Mo", 0.2092, 0.1825, 0.0498], ["S", 0.8756, 0.8481, 0.9891], ["S", 0.8768, 0.8503, 0.1117], ["Mo", 0.3765, 0.5162, 0.0501], ["S", 0.0435, 0.1828, 0.9886], ["S", 0.0429, 0.184, 0.11], ["Mo", 0.5418, 0.8475, 0.0496], ["S", 0.2104, 0.5164, 0.9888], ["S", 0.2105, 0.5155, 0.1107], ["Mo", 0.5457, 0.3502, 0.05], ["S", 0.209, 0.0153, 0.989], ["S", 0.2099, 0.0167, 0.1109], ["Mo", 0.7103, 0.6831, 0.051], ["S", 0.3761, 0.3495, 0.9896], ["S", 0.3771, 0.3482, 0.1105], ["Mo", 0.877, 0.0155, 0.0493], ["S", 0.5438, 0.6817, 0.9894], ["S", 0.5425, 0.6824, 0.1114], ["Mo", 0.7102, 0.1822, 0.0489], ["S", 0.3772, 0.8514, 0.9899], ["S", 0.3784, 0.8511, 0.1116], ["Mo", 0.8775, 0.516, 0.0509], ["S", 0.5429, 0.1818, 0.9894], ["S", 0.545, 0.1829, 0.1107], ["Mo", 0.0425, 0.8504, 0.0501], ["S", 0.7143, 0.52, 0.991], ["S", 0.7109, 0.5163, 0.1123], ["Mo", 0.0429, 0.3501, 0.0492], ["S", 0.7093, 0.014, 0.9884], ["S", 0.7082, 0.0139, 0.109], ["O", 0.9632, 0.4954, 0.2136], ["La", 0.1742, 0.2008, 0.8666], ["La", 0.6777, 0.7205, 0.6759], ["Si", 0.71, 0.9864, 0.4923], ["Si", 0.7961, 0.6263, 0.3258], ["O", 0.8251, 0.4118, 0.8097], ["O", 0.2441, 0.9906, 0.6382], ["Si", 0.1136, 0.2802, 0.6526], ["N", 0.8842, 0.8298, 0.6263], ["N", 0.3468, 0.9334, 0.547], ["N", 0.9563, 0.6286, 0.3247], ["La", 0.1373, 0.3914, 0.4959], ["O", 0.4422, 0.6638, 0.6341], ["La", 0.9366, 0.0351, 0.5743], ["O", 0.395, 0.5236, 0.5206], ["N", 0.9791, 0.251, 0.8606], ["O", 0.5614, 0.4776, 0.6805], ["La", 0.8486, 0.9771, 0.2796], ["La", 0.87, 0.865, 0.4322], ["O", 0.9643, 0.0204, 0.3593], ["O", 0.0602, 0.1357, 0.2347], ["O", 0.1214, 0.5206, 0.7807], ["N", 0.0512, 0.4207, 0.4161], ["La", 0.2085, 0.8753, 0.8369], ["O", 0.3642, 0.4391, 0.8459], ["La", 0.282, 0.1636, 0.2308], ["N", 0.2473, 0.7058, 0.6938], ["O", 0.2406, 0.2797, 0.4468], ["La", 0.1372, 0.2683, 0.3628], ["O", 0.2636, 0.2881, 0.6626], ["O", 0.1791, 0.6108, 0.5325], ["O", 0.1662, 0.9132, 0.7477], ["Si", 0.4035, 0.7145, 0.6884], ["O", 0.8555, 0.722, 0.7317], ["O", 0.578, 0.4491, 0.7974], ["O", 0.4638, 0.2181, 0.7411], ["O", 0.4152, 0.2021, 0.5692], ["O", 0.7427, 0.9331, 0.7602], ["La", 0.3861, 0.0078, 0.7063], ["O", 0.315, 0.669, 0.2689], ["Si", 0.8382, 0.709, 0.5768], ["O", 1.0, 0.6866, 0.8652], ["O", 0.8637, 0.3533, 0.5225], ["La", 0.4489, 0.7043, 0.8263], ["O", 0.9697, 0.5244, 0.6986], ["O", 0.6721, 0.4652, 0.3049], ["N", 0.3424, 0.4343, 0.2335], ["O", 0.5346, 0.8844, 0.6951], ["La", 0.0326, 0.5008, 0.8729], ["N", 0.7243, 0.656, 0.3808], ["O", 0.9495, 0.6488, 0.5864], ["O", 0.3785, 0.519, 0.3656], ["La", 0.5013, 0.2411, 0.343], ["La", 0.4405, 0.7575, 0.5444], ["N", 0.6888, 0.1548, 0.7422], ["O", 0.5082, 0.1732, 0.2558], ["O", 0.436, 0.6335, 0.7359], ["La", 0.9712, 0.4431, 0.597], ["O", 0.0039, 0.9432, 0.839], ["O", 0.6048, 0.8711, 0.3039], ["La", 0.1129, 0.7734, 0.5096], ["O", 0.4944, 0.9281, 0.7915], ["La", 0.7994, 0.3359, 0.4339], ["La", 0.0416, 0.7664, 0.6706], ["N", 0.0353, 0.3688, 0.3036], ["La", 0.9295, 0.2646, 0.7704], ["La", 0.9937, 0.9916, 0.7443], ["O", 0.881, 0.776, 0.5187], ["La", 0.143, 0.9188, 0.3416], ["O", 0.8852, 0.0524, 0.4851], ["O", 0.1258, 0.9115, 0.4363], ["O", 0.6201, 0.6511, 0.8598], ["O", 0.7004, 0.2073, 0.3557], ["O", 0.3279, 0.1065, 0.8523], ["N", 0.0877, 0.2982, 0.5896], ["O", 0.2679, 0.1681, 0.3246], ["La", 0.704, 0.3787, 0.7036], ["Si", 0.1236, 0.5492, 0.7185], ["La", 0.9852, 0.7117, 0.2281], ["O", 0.9842, 0.1373, 0.6783], ["La", 0.4338, 0.4231, 0.5947], ["La", 0.6273, 0.1595, 0.5543], ["Si", 0.5281, 0.4794, 0.8553], ["N", 0.5778, 0.3852, 0.8906], ["N", 0.197, 0.9125, 0.2496], ["La", 0.522, 0.6204, 0.2949], ["N", 0.6639, 0.1031, 0.4658], ["La", 0.8176, 0.6328, 0.8161], ["N", 0.6821, 0.9747, 0.5593], ["La", 0.319, 0.1358, 0.4664], ["La", 0.5141, 0.5397, 0.4369], ["N", 0.2716, 0.7036, 0.8726], ["La", 0.3696, 0.3749, 0.7425], ["La", 0.1465, 0.5847, 0.3463], ["O", 0.1552, 0.0204, 0.5449], ["O", 0.6737, 0.5949, 0.5843], ["O", 0.7369, 0.3081, 0.6278], ["O", 0.5356, 0.3217, 0.4353], ["La", 0.5708, 0.2226, 0.8244], ["La", 0.0888, 0.3606, 0.2191], ["O", 0.1379, 0.2079, 0.7796], ["O", 0.1229, 0.4091, 0.6924], ["N", 0.8042, 0.7409, 0.2758], ["La", 0.8039, 0.3466, 0.2767], ["N", 0.7949, 0.1467, 0.2206], ["Si", 0.6282, 0.983, 0.7486], ["Si", 0.2907, 0.0341, 0.5773], ["N", 0.618, 0.824, 0.4608], ["N", 0.379, 0.9639, 0.35], ["La", 0.5763, 0.9624, 0.3862], ["La", 0.4257, 0.9315, 0.2609], ["H", 0.4086, 0.4661, 0.2017], ["H", 0.8391, 0.1161, 0.1922], ["H", 0.7072, 0.136, 0.2025], ["H", 0.3106, 0.5932, 0.2464], ["H", 0.9286, 0.9181, 0.864], ["H", 0.9026, 0.1996, 0.8884], ["H", 0.2924, 0.7258, 0.9115], ["H", 0.5488, 0.3574, 0.9278]]}, "definitions": "The barrier for holes is the channel's valence edge less the insulator's, and that for electrons is the insulator's conduction edge less the channel's. By our own rule, the glass's valence edge passes over one filled level for every 20 anions, which in oxides usually puts it 0.2 to 0.7 eV under the highest, and with nitrogen can put it further. Its conduction edge passes over up to as many empty levels that are spread over fewer than ten atoms.", "notes_on_the_results": {"why_null": "Most of this design's stacks have no gap, so charge can cross their interfaces and pin the line-up. The mean barriers are left null, as are those of each stack with no gap."}, "run_times": ["r²SCAN and HSE06 on the channel in our DFT code, 2 runs (3 to 12 atoms): 8 to 30 s each on 16 vCPUs (AMD EPYC, Intel Xeon).", "melt, quench and vibrations of the glass with PET-MAD, 6 runs (98 atoms): 1,778 to 2,466 s each on 4 vCPUs (AMD EPYC).", "r²SCAN relaxation of the glass in our DFT code, 6 runs (98 atoms): 191 to 949 s each on 16 vCPUs (AMD EPYC, Intel Xeon).", "levels of the glass in our DFT code, once with HSE06 and twice with dielectric-dependent PBE0, 6 runs (98 atoms): 305 to 619 s each on 16 vCPUs (AMD EPYC, Intel Xeon).", "melt and quench of the film with PET-MAD, 16 runs (119 atoms): 1,715 to 2,528 s each on 4 vCPUs (AMD EPYC).", "relaxation of the sheet on the film with PET-MAD and D3, 16 runs (155 atoms): 353 to 693 s each on 4 vCPUs (AMD EPYC).", "r²SCAN+rVV10 relaxation of the stack in our DFT code, 15 runs (155 atoms): 92 to 484 s each on 16 vCPUs (AMD EPYC, Intel Xeon).", "r²SCAN+rVV10 relaxation of the stack in our DFT code, with no result as it stopped with an error, 2 runs: 396 to 508 s each on 16 vCPUs (AMD EPYC)."]}